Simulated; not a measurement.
{"formula": "BaAg2ZrS4", "space_group": "I222", "property": "Seebeck coefficient against doping and temperature", "of": {"carriers": "holes"}, "method": {"name": "Boltzmann equation at a constant relaxation time, on HSE06's bands with spin–orbit coupling, as our own script fitted them to its levels and r²SCAN's", "program": "The DFT code and BoltzTraP2 26.3.1", "known_error": "In our only tests with gaps over 1 eV in r²SCAN, on three oxides and TiCoSb, whose gaps reach 2.2 eV, it fell short of all 14 measured coefficients, typically by a third."}, "notes": ["BoltzTraP2 interpolated the bands from 152 k-points that symmetry leaves distinct, and misses further points near the edges by about 1 meV.", "Each mass is that of one parabolic band with as many holes and the same conductivity or Seebeck coefficient.", "The values without an axis are for grains of all orientations side by side.", "While one sign of carrier conducts, the coefficient depends on how the relaxation time changes with energy, and not on its length. The second set of values has scattering in proportion to the density of states, which in doped crystals missed measurements by more, nearly always falling short, and sometimes had the wrong sign.", "The highest power factor is sought among the dopings of 10¹⁷ to 10²¹ per cm³ that give the coefficient the carriers' own sign, and leave the Fermi level within 0.5 eV of the gap.", "Doping only moves the Fermi level in the static crystal's bands, which is crude at 10²¹ per cm³. Phonon drag and polarons are left out, and whether the crystal can be so doped or so heated isn't calculated.", "The remaining notes are on the crystal's structure and ground state.", "r²SCAN+rVV10 puts Cu's and Ag's filled d levels too high, so such a compound's gap is typically 0.6 to 1.1 eV too narrow, and can close."], "caution": "Some of these results are doubtful; see the notes after them.", "structure": {"cell": {"a": 6.613, "b": 7.245, "c": 8.259}, "sites": [["Ag", "4i", 0, 0, 0.3257], ["Ba", "2b", 0.5, 0, 0], ["Zr", "2d", 0, 0.5, 0], ["S", "8k", 0.1997, 0.3009, 0.1729]], "relaxed_in": "r²SCAN+rVV10", "starting_structure": "a calculated one from the Alexandria database"}, "values": {"net_doping_per_cm3": [1e+18, 1e+19, 1e+20, 1e+21], "seebeck_coefficient_microvolt_per_K": {"300 K": [378, 190, 58, null], "600 K": [469, 275, 108, null], "900 K": [524, 328, 149, null]}, "seebeck_coefficient_with_scattering_by_density_of_states_microvolt_per_K": {"300 K": [328, 146, 33, null], "600 K": [417, 224, 68, null], "900 K": [468, 273, 99, null]}, "seebeck_coefficient_by_axis_microvolt_per_K": {"a": {"300 K": [379, 191, 60, null], "600 K": [472, 278, 112, null], "900 K": [529, 333, 154, null]}, "b": {"300 K": [379, 191, 59, null], "600 K": [471, 277, 110, null], "900 K": [527, 330, 152, null]}, "c": {"300 K": [376, 188, 56, null], "600 K": [465, 271, 104, null], "900 K": [519, 323, 144, null]}}, "conductivity_over_relaxation_time_1e18_per_ohm_m_s": {"300 K": [0.068, 0.67, 6.1, null], "600 K": [0.064, 0.64, 5.9, null], "900 K": [0.061, 0.61, 5.7, null]}, "conductivity_over_relaxation_time_by_axis_1e18_per_ohm_m_s": {"a": {"300 K": [0.059, 0.58, 5.5, null], "600 K": [0.056, 0.56, 5.4, null], "900 K": [0.054, 0.54, 5.2, null]}, "b": {"300 K": [0.059, 0.58, 5.4, null], "600 K": [0.056, 0.56, 5.3, null], "900 K": [0.054, 0.54, 5.1, null]}, "c": {"300 K": [0.087, 0.85, 7.5, null], "600 K": [0.081, 0.8, 7.2, null], "900 K": [0.075, 0.74, 6.8, null]}}, "undoped_seebeck_coefficient_microvolt_per_K": {"900 K": 387}, "undoped_seebeck_coefficient_with_scattering_by_density_of_states_microvolt_per_K": {"900 K": 825}, "undoped_seebeck_coefficient_by_axis_microvolt_per_K": {"a": {"900 K": 218}, "b": {"900 K": 578}, "c": {"900 K": 403}}, "undoped_conductivity_over_relaxation_time_1e18_per_ohm_m_s": {"900 K": 0.00028}, "undoped_conductivity_over_relaxation_time_by_axis_1e18_per_ohm_m_s": {"a": {"900 K": 0.00029}, "b": {"900 K": 0.00022}, "c": {"900 K": 0.00034}}, "undoped_carriers_of_each_sign_per_cm3": {"900 K": 3300000000000000.0}, "fermi_level_below_the_valence_band_top_eV": {"300 K": [-0.05, 0.02, 0.18, null], "600 K": [-0.15, -0.03, 0.16, null], "900 K": [-0.28, -0.1, 0.14, null]}, "conductivity_mass_in_electron_masses": {"300 K": [0.41, 0.42, 0.46, null], "600 K": [0.44, 0.44, 0.47, null], "900 K": [0.46, 0.46, 0.49, null]}, "seebeck_mass_in_electron_masses": {"300 K": [0.41, 0.41, 0.42, null], "600 K": [0.41, 0.42, 0.43, null], "900 K": [0.42, 0.42, 0.43, null]}, "highest_power_factor_over_relaxation_time_1e10_W_per_m_K2_s": {"300 K": 2.6, "600 K": 7.2, "900 K": 13}, "doping_at_that_power_factor_per_cm3": {"300 K": 2e+19, "600 K": 6e+19, "900 K": 1e+20}, "seebeck_coefficient_at_that_power_factor_microvolt_per_K": {"300 K": 135, "600 K": 136, "900 K": 137}, "gap_of_these_bands_eV": 1.59}, "ground_state": {"method": "r²SCAN+rVV10", "program": "dft", "energy_above_hull_meV_per_atom": 71, "magnetic_order": "none"}, "notes_on_the_results": {"notes": ["The bands are r²SCAN's, corrected by a fit to HSE06's own levels at 44 k-points. Near the edges the fit misses a point that is left out of it by about 3 meV, on average.", "The bands have a gap of 1.59 eV, against a gap of 1.10 eV in r²SCAN with spin–orbit coupling.", "Within 0.3 eV of their top, the valence bands have maxima at the zone-boundary point k = (0, 0, 1) (one valley). Here k is in the reciprocal axes of the conventional cell. Valleys with a barrier of under 15 meV between them count as one.", "The undoped values hang on the gap, and the coefficient above all on the assumption that electrons and holes have the same relaxation time. At 900 K they hold only for a perfect crystal, since a real one's defects can outnumber so few carriers. At 900 K the coefficient can be tens of μV/K off, since the sums count no state over 18 kT from the Fermi level. At 300 and 600 K the gap is too wide for the sums to give them.", "A null Seebeck coefficient at one doping is where the Fermi level would lie over 0.5 eV beyond the gap, which wasn't calculated."]}, "run_times": {"this_property": ["r²SCAN single point, 2 runs (8 atoms): 8 s (4×4×4 k-mesh) and 13 s (192 k-points) on 4 vCPUs (AMD EPYC).", "r²SCAN single point with band energies, 3 runs (8 atoms, 4×4×4 k-mesh): from 10 s (bands at 12 k-points) to 18 s (bands at 70 k-points) on 4 vCPUs (AMD EPYC), summing to 43 s.", "r²SCAN+SOC single point with band energies, 3 runs (8 atoms, 4×4×4 k-mesh): from 10 s (bands at 38 k-points) to 18 s (bands at 97 k-points) on 16 vCPUs (AMD EPYC), summing to 40 s.", "r²SCAN+SOC single point with band energies, 3 runs (8 atoms, 4×4×4 k-mesh): from 36 s to 56 s (both of those: bands at 8 k-points) on 4 vCPUs (Intel Xeon), summing to 2.3 min.", "Gaussian-process model of a hybrid's correction to the bands, 3 runs: 1 to 2 s each on 4 vCPUs (AMD EPYC), summing to 5 s.", "HSE06+SOC single point with band energies, 2 runs (8 atoms, 3×3×3 k-mesh, light settings): 84 s (bands at 20 k-points) and 3.5 min (bands at 16 k-points) on 16 vCPUs.", "BoltzTraP2, band interpolation and Boltzmann transport (8 atoms, 12 bands, 152 irreducible k-points): 6 s on 4 vCPUs (AMD EPYC).", "BoltzTraP2, band interpolation and search for valleys (8 atoms, 12 bands, 152 irreducible k-points): 4 s on 4 vCPUs (AMD EPYC).", "Together these used 1.7 vCPU-hours."]}}